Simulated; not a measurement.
{"formula": "Na4RaSb2", "space_group": "R-3m", "property": "spin–orbit splittings at the band edges", "method": {"name": "r²SCAN with spin–orbit coupling", "program": "dft", "known_error": "In our tests on 11 semiconductors with no atom heavier than tellurium, r²SCAN's split-off energies were typically 5% under the measured ones (in Carrier and Wei, arXiv:cond-mat/0403409), while its gaps are usually too narrow, and its spin splittings have had only one test against measurement (Sakano et al., arXiv:1205.3005)."}, "notes": ["The bands, and so the gap, were made self-consistent with spin–orbit coupling, with no atom moved.", "The crystal has an inversion, which with time reversal keeps every level twofold, so no band's spins are split.", "The remaining notes are on the crystal's structure and ground state.", "Nearly all the compounds of Ra from which the hull is built are copies of like elements' compounds, so a missing competing phase is likelier than usual.", "The gap in r²SCAN+rVV10 is typically 20 to 30% too narrow, by our tests.", "With spin–orbit coupling a gap in r²SCAN+rVV10 is usually too narrow, so it needn't be nearer the real one than the gap without."], "values": {"r²SCAN_gap_without_the_coupling_eV": 1.26, "r²SCAN_gap_with_the_coupling_eV": 1.08, "valence_top_at": "Γ", "conduction_bottom_at": "Γ", "valence_spin_splitting_meV": 0, "valence_spin_splitting_coefficient_α_eV_Å": 0, "conduction_spin_splitting_meV": 0, "conduction_spin_splitting_coefficient_α_eV_Å": 0}, "structure": {"cell": {"a": 5.29, "c": 27.844}, "sites": [["Na", "6c", 0, 0, 0.1377], ["Na", "6c", 0, 0, 0.4232], ["Ra", "3a", 0, 0, 0], ["Sb", "6c", 0, 0, 0.2516]], "relaxed_in": "r²SCAN+rVV10", "starting_structure": "a guess, made by putting other elements into another crystal's structure, with its cell estimated from like compounds, by learned potentials and a fit to DFT's volumes"}, "ground_state": {"method": "r²SCAN+rVV10", "program": "dft", "energy_above_hull_meV_per_atom": 4, "magnetic_order": "none"}, "notes_on_the_results": {"notes": ["Without the coupling, the valence edge at Γ has three levels within 8.1 meV. With it, the second pair of levels there lies 10 meV lower than the first, and the third 566 meV lower. The closest fit to one threefold level has a split-off energy of 560 meV. That doesn't count as a value, since without the coupling another level lies 516 meV lower, and the coupling here may be strong enough to mingle the two.", "Without the coupling, the conduction edge isn't a threefold level that lies clear of the other bands, so it gets no split-off energy."]}, "run_times": {"this_property": ["r²SCAN single point, 2 runs (7 atoms): 6 s (49 k-points) and 11 s (196 k-points) on 4 vCPUs (Intel Xeon).", "r²SCAN single point with band energies, 2 runs (7 atoms, 49 k-points): 7 s (bands at 3 k-points) and 8 s (bands at 35 k-points) on 4 vCPUs (Intel Xeon).", "r²SCAN+SOC single point with band energies (7 atoms, 49 k-points, with a search for the band edges over many further k-points): 69 s on 16 vCPUs (Intel Xeon).", "Together these used 21 vCPU-minutes."]}}